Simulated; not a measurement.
{"formula": "Li2AuVO2", "space_group": "P-3m1", "property": "magnetocrystalline anisotropy and orbital moments", "method": {"name": "r²SCAN with spin–orbit coupling, by second variation with a local stand-in for r²SCAN's exchange–correlation kernel in the spins' response", "program": "dft", "known_error": "On 20 ferromagnetic metals in our tests, given their measured structures and orders, it had the measured easy direction for 15 and the anisotropy constant within a factor of two for 10, but another order can reverse its sign."}, "notes": ["The finest k-mesh has 1,352 points, with 148 empty bands and a smearing of 0.1 eV.", "The remaining notes are on the crystal's structure and ground state.", "Without a U, r²SCAN can turn an insulating oxide or halide with moments into a metal.", "r²SCAN can give a metal moments that are too large, or that the real one lacks, and can choose the wrong order."], "caution": "The crystal's structure or ground state is in some doubt; see the notes after the results.", "values": {"anisotropy_constant_MJ_per_m3": null}, "structure": {"cell": {"a": 2.881, "c": 18.426}, "sites": [["Li", "1a", 0, 0, 0], ["Li", "1b", 0, 0, 0.5], ["Li", "2d", "1/3", "2/3", 0.245], ["Au", "2d", "1/3", "2/3", 0.8844], ["V", "2d", "1/3", "2/3", 0.6318], ["O", "2c", 0, 0, 0.3026], ["O", "2d", "1/3", "2/3", 0.4297]], "relaxed_in": "r²SCAN", "starting_structure": "a calculated one, made by putting other elements into a structure from the Materials Project or the Crystallography Open Database and relaxing it with the learned potential PET-OMat"}, "ground_state": {"method": "r²SCAN", "program": "dft", "energy_above_hull_meV_per_atom": 60, "magnetic_order": "antiferromagnetic"}, "notes_on_the_results": {"notes": ["None of the figures below is given as a value, since it is an oxide or a halide that comes out as a metal, which is often false and then spoils the anisotropy.", "Spin–orbit coupling is added to the collinear state by second variation. In r²SCAN the spin moments within atomic spheres are V ±1.50 μB.", "The easiest direction comes out as a. Spins along [0.50 1 0.07] cost 0.075 meV per magnetic atom more, and along [0.50 1 −0.26], the hardest, 0.131. The barrier between the first two is K = 0.182 MJ/m³, to within about 0.003 from the k-points and their smearing. The order has less symmetry than the crystal, and this is for the domain whose spins are reversed by the shortest step along [110] and kept by that along a.", "Orbital moments within atomic spheres, in second variation, with the spins along a and then along [0.50 1 0.07], and positive where parallel to the atom's spin: V −0.036 and −0.030 μB.", "In the calculated order, spins are opposed in 2/3 of the V–V pairs at 2.88 Å. The real crystal's pattern can be another.", "The remaining notes are on the crystal's structure and ground state.", "In its magnetic order, a distortion strains the crystal by up to 0.8% and shifts atoms by up to 0.06 Å, which is averaged out in the structure that is given."]}, "run_times": {"this_property": ["r²SCAN single point with force-theorem magnetic anisotropy, 2 runs (24 atoms, 169 k-points, spin-polarised): 41 s and 6.7 min (1,352-point k-mesh for the non-self-consistent bands) on 16 vCPUs.", "pymatgen, Ewald sums of magnetic dipoles: 1 s on 4 vCPUs (AMD EPYC).", "Together these used 2.0 vCPU-hours."]}}